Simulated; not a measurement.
{"formula": "NaF", "space_group": "Fm-3m", "property": "relaxed structure and ground state", "method": {"name": "PBE0", "program": "dft", "in_general": "The crystal is relaxed with density functional theory in a plane-wave PAW code, using PBE0, a hybrid functional with a quarter of exact exchange, with spin. DFT starts from a learned potential's guess (PET-MAD or PET-OMat) where that lies near the starting structure, and from the starting structure too where the guess goes far. A few collinear magnetic orders are tried wherever a moment survives, and the relaxation keeps the starting symmetry unless such an order lowers it. All this is at 0 K, for perfectly ordered crystals, without zero-point energy, spin–orbit coupling, a Hubbard U or long-range dispersion forces. Here r²SCAN relaxes each crystal first and searches its magnetic orders. PBE0 then relaxes it again on a coarser k-mesh, and its energy is corrected to the usual mesh by the change that r²SCAN shows between the two. In HSE06, where we tested it, that leaves an error of about 2 meV per atom in an insulator, and up to 20 in a metal. Where both functionals give a crystal no moments and a gap of over 0.15 eV, and r²SCAN shows that the coarser mesh displaces its structure, that is corrected in the same way."}, "structure": {"cell": {"a": 4.636}, "sites": [["Na", "4a", 0, 0, 0], ["F", "4b", 0.5, 0.5, 0.5]], "relaxed_in": "PBE0", "starting_structure": "a measured one from the Crystallography Open Database", "before_relaxation": {"space_group": "Fm-3m", "cell": {"a": 4.634}, "sites": [["Na", "4a", 0, 0, 0], ["F", "4b", 0.5, 0.5, 0.5]]}}, "values": {"volume_Å3_per_atom": 12.45, "density_g_per_cm3": 2.8, "formation_energy_eV_per_atom": -2.827, "band_gap_eV": 9.24, "least_direct_gap_eV": 9.24, "magnetic_order": "none"}, "measured": ["Measured at 303 K: a = 4.634 Å (Deshpande, Acta Crystallographica, 1961; COD 9007457). The relaxed volume is 0.1% larger."], "notes_on_the_results": {"notes": ["Relaxed NaF: space group Fm-3m, 2 atoms in the primitive cell, 12.45 Å³ per atom, 2.80 g/cm³", "Neighbours: Na has 6 F at 2.32 Å [NaF₆ octahedron]. F has 6 Na at 2.32 Å. The shortest Na–Na distance is 3.28 Å.", "Formation energy: −2.827 eV per atom, from bcc Na (space group Im-3m) and F₂ molecules.", "Magnetism: no moments.", "r²SCAN had relaxed the crystal to 12.12 Å³ per atom.", "Band gap (PBE0): 9.24 eV, direct, at Γ. On this structure r²SCAN's gap is 7.13 eV, and direct."]}, "run_times": {"this_calculation": ["r²SCAN single point, 4 runs (2 atoms): from 1 s (12×12×12 k-mesh) to 2 s (7×7×7 k-mesh, spin-polarised) on 4 vCPUs (Intel Xeon), summing to 5 s.", "r²SCAN relaxation (2 atoms, 7×7×7 k-mesh, 4 steps): 2 s on 4 vCPUs (Intel Xeon).", "PBE0 relaxation (2 atoms, 5×5×5 k-mesh, 4 steps): 4 s on 16 vCPUs (Intel Xeon).", "r²SCAN single point with band energies, 2 runs (2 atoms, 7×7×7 k-mesh): 2 s (bands at 83 k-points) and 2 s (bands at 2 k-points) on 4 vCPUs (Intel Xeon).", "PBE0 single point (2 atoms, 6×6×6 k-mesh): 6 s on 16 vCPUs (Intel Xeon).", "Together these used 3.4 vCPU-minutes."]}}